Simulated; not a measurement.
{"formula": "Ca3Au4Bi", "space_group": "R-3m", "property": "Mössbauer parameters", "of": {"nucleus": "197Au"}, "method": {"name": "r²SCAN", "program": "dft", "known_error": "Those of linear gold(I) were 11 to 38% too small, and those of square-planar gold(III) up to 1.9 mm/s off, most of all where the measured one is near zero."}, "notes": ["Spin–orbit coupling is left out, which can move the gradients at and beside Au and Bi. In our tests it moved some heavy elements' by next to nothing, and Bi's in Bi₂Se₃ by over half.", "The line was fitted to shifts from −1.47 to +2.45 mm/s, so one outside that range may be further off."], "values": {"sites": {"Au1": {"isomer_shift_mm_per_s": null, "quadrupole_splitting_mm_per_s": 0.66, "Vzz_1e21_V_per_m2": 6.19, "asymmetry": 0, "Vzz_axis": "along c (towards a neighbouring Ca)"}, "Au2": {"isomer_shift_mm_per_s": null, "quadrupole_splitting_mm_per_s": -0.66, "Vzz_1e21_V_per_m2": -6.23, "asymmetry": 0, "Vzz_axis": "along c (towards a neighbouring Ca)"}}}, "structure": {"cell": {"a": 5.058, "c": 25.499}, "sites": [["Ca", "3a", 0, 0, 0], ["Ca", "6c", 0, 0, 0.2434], ["Au", "6c", 0, 0, 0.1169], ["Au", "6c", 0, 0, 0.3661], ["Bi", "3b", 0, 0, 0.5]], "relaxed_in": "r²SCAN", "starting_structure": "a calculated one from the Alexandria database"}, "ground_state": {"method": "r²SCAN", "program": "dft", "energy_above_hull_meV_per_atom": 95, "magnetic_order": "none"}, "notes_on_the_results": {"notes": ["The parameters are for atoms at rest. Velocities are for the γ ray of 77.3 keV. The splitting has the sign of eQVzz, for the ground level's tabulated quadrupole moment Q of +547 mb (Stone, IAEA, INDC(NDS)-0833, 2021). A site's number counts its element's sites in the structure's order.", "At Au1 the isomer shift comes out as +6.24 mm/s.", "At Au2 the isomer shift comes out as +6.30 mm/s.", "By Löwdin's projections in the DFT code, Au1's d orbitals hold 9.71 electrons, and dxy + dx²−y² − (dxz + dyz)/2 − dz² is 0.00, with z along the axis of Vzz; Au2's d orbitals hold 9.73 electrons, and dxy + dx²−y² − (dxz + dyz)/2 − dz² is 0.00, with z along the axis of Vzz. These counts move charge from anions to cations, so they compare only between sites with like neighbours, and to about 0.03 electron. A positive imbalance makes Vzz more positive, but uneven p orbitals, which aren't counted, often outweigh it.", "The isomer shift is against a source in Pt, from the density at the nucleus by a straight line that is fitted to the measured shifts of 12 sites. It misses those by nearly a fifth of their range, so the shift isn't given as a value."]}, "run_times": {"this_property": ["r²SCAN single point with electric field gradients (8 atoms, 2,048 k-points): 61 s on 4 vCPUs (Intel Xeon).", "r²SCAN single point with electric field gradients on a coarser k-mesh as a check (8 atoms, 1,323 k-points): 34 s on 4 vCPUs (Intel Xeon).", "r²SCAN single point (8 atoms, 500 k-points): 21 s on 4 vCPUs (AMD EPYC).", "Together these used 7.7 vCPU-minutes."]}}